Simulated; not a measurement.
{"formula": "Hf2V3Al", "space_group": "R-3m", "property": "magnetic ordering temperature, exchange couplings and magnons", "method": {"name": "r²SCAN linear response, with a classical Monte Carlo", "program": "The DFT code and UppASD 6.0.2"}, "notes": ["The spins are turned slightly, with all the electrons free to relax, and the energy is mapped on E = −Σ J e·e over pairs of unit vectors, so a positive J favours parallel spins.", "The response is on a k-mesh of 500 points, with 132 empty bands and a smearing of 0.1 eV.", "The model leaves out anisotropy, which can hold a collinear order against a small gain.", "The Curie–Weiss temperature is much rougher than an ordering temperature, and can have the wrong sign where couplings compete.", "A coupling's neighbours are the number of such pairs that an atom of its first site has, on average.", "The values leave out spin–orbit coupling.", "The remaining notes are on the crystal's structure and ground state.", "r²SCAN can give a metal moments that are too large, or that the real one lacks, and can choose the wrong order."], "caution": "Some of these results are doubtful; see the notes after them.", "structure": {"cell": {"a": 5.156, "c": 13.288}, "sites": [["Hf", "6c", 0, 0, 0.378], ["V", "9d", 0.5, 0, 0.5], ["Al", "3a", 0, 0, 0]], "relaxed_in": "r²SCAN", "starting_structure": "a calculated one from the Alexandria database"}, "values": {"neel_temperature_K": null, "mean_field_temperature_K": null, "curie_weiss_temperature_K": -27, "model_keeps_the_order": false, "magnon_bandwidth_meV": null, "mean_spins_with_what_they_induce_μB": {"V": 1.5}, "chief_couplings": [{"pair": "V–V", "distance_Å": 2.58, "neighbours": 2.67, "spins": "opposed", "J_meV": -40.0}, {"pair": "V–V", "distance_Å": 2.58, "neighbours": 1.33, "spins": "parallel", "J_meV": -19.5}, {"pair": "V–V", "distance_Å": 4.47, "neighbours": 4, "spins": "33% opposed", "J_meV": {"from": 6.6, "to": 14.8}}, {"pair": "V–V", "distance_Å": 4.67, "neighbours": 2.67, "spins": "half opposed", "J_meV": 13.4}, {"pair": "V–V", "distance_Å": 4.67, "neighbours": 0.667, "spins": "opposed", "J_meV": 7.2}, {"pair": "V–V", "distance_Å": 4.67, "neighbours": 0.667, "spins": "opposed", "J_meV": 2.7}, {"pair": "V–V", "distance_Å": 5.16, "neighbours": 0.667, "spins": "parallel", "J_meV": 5.6}, {"pair": "V–V", "distance_Å": 5.16, "neighbours": 4, "spins": "67% opposed", "J_meV": 3.6}, {"pair": "V–V", "distance_Å": 5.16, "neighbours": 1.33, "spins": "opposed", "J_meV": 1.8}, {"pair": "V–V", "distance_Å": 5.34, "neighbours": 6, "spins": "33% opposed", "J_meV": {"from": -5.1, "to": 5.4}}, {"pair": "V–V", "distance_Å": 5.93, "neighbours": 8, "spins": "33% opposed", "J_meV": {"from": -0.1, "to": 1.8}}, {"pair": "V–V", "distance_Å": 7.42, "neighbours": 6, "spins": "opposed", "J_meV": {"from": -4.0, "to": 0.7}}]}, "ground_state": {"method": "r²SCAN", "program": "dft", "energy_above_hull_meV_per_atom": 48, "magnetic_order": "antiferromagnetic"}, "notes_on_the_results": {"notes": ["In this calculation it is a metal. The moment on Hf (0.16 μB) counts as induced, and not as a spin.", "All of one atom's couplings add up to: V +107 meV. In such a sum each counts as positive where it favours this order. The model fades them out between 7 and 14 Å, and each sum is of the faded ones, though the chief couplings are given whole. Pairs that the crystal's symmetry relates have different couplings in this order, which no Heisenberg model on a rigid lattice would give. One cause may be that the order strains the cell, so that the pairs' lengths differ from those listed by up to 0.19 Å. The couplings are therefore averaged, and then add up to: V +51.2 meV. In the model, parallel spins lie 29 meV per spin above this order, with the structure held.", "Cooled in UppASD, the model ends in a spiral or canted state, 34 meV per spin below this order. That gain is 57.0% of the cooled state's energy. In that state the V–V pairs at 2.58 Å that are parallel in this order have a mean cosine of −0.47, and the V–V pairs at 2.58 Å that are opposed in this order have a mean cosine of −0.48. That is for the averaged couplings. With those that were calculated, a small turn lowers this order's energy markedly, so a canted state or another order may lie lower.", "In a classical Monte Carlo (UppASD) the cooled state orders at 184 K, against 463 K in mean field. Since that state isn't the collinear order that was calculated, neither of its temperatures is given as a value. Couplings from small turns may not hold so far from the calculated order, so they suggest only that turning some spins would lower it.", "The remaining notes are on the crystal's structure and ground state.", "In its magnetic order, a distortion strains the crystal by up to 1.5% and shifts atoms by up to 0.09 Å, which is averaged out in the structure that is given."]}, "run_times": {"this_property": ["r²SCAN single point (12 atoms, 72 k-points, spin-polarised, light settings): 20 s on 4 vCPUs (Intel Xeon).", "r²SCAN single point with exchange couplings (12 atoms, 500 k-points, spin-polarised): 2.8 h on 16 vCPUs (Intel Xeon).", "UppASD, classical Heisenberg Monte Carlo temperature scan with the model's ground state (6 spins and 1,038 couplings per cell, supercells of some thousands of spins): 49 s on 16 vCPUs (AMD EPYC).", "Together these used 45 vCPU-hours."]}}